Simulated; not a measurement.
{"formula": "SrCeCuSe2S", "space_group": "Cmcm", "property": "refractive index and optical absorption", "method": {"name": "r²SCAN+rVV10 by independent particles, moved to HSE06's gap, without excitons, local fields, phonons or spin–orbit coupling", "program": "dft", "known_error": "We have no test on magnets, and in our tests on 54 other crystals with direct gaps over 1.2 eV, it missed the refractive index measured below the gap by 3% on average."}, "notes": ["Spin–orbit coupling, which is left out, splits a partly filled f shell, and may change the gap and this spectrum markedly.", "The onsets share the error of HSE06's gap. We have no test on such magnets, and in our tests on 44 magnetic insulators of 3d metals HSE06 missed the measured gap by 0.7 eV on average.", "The remaining notes are on the crystal's structure and ground state.", "r²SCAN leaves the 4f electron of trivalent Ce at the Fermi level, which can make an insulator a metal. A partly filled 4f shell has several states in r²SCAN, and a calculation can end in one that is up to 0.1 eV per atom above the lowest.", "Beside the open 4f shell of trivalent Ce, Eu or Yb, the gap in r²SCAN+rVV10 usually opens at the 4f levels, and was 4 to 8 times too narrow in our tests on five oxides.", "r²SCAN+rVV10 can choose the wrong magnetic order, or give one to a crystal that really has none."], "caution": "Some of these results are doubtful; see the notes after them.", "values": {"refractive_index_at_long_wavelengths": 2.37, "electronic_permittivity": 5.6, "refractive_index_at_589_nm": 2.47, "refractive_index_at_589_nm_by_polarisation": {"along a": 2.5, "along b": 2.42, "along c": 2.5}, "birefringence_at_long_wavelengths": 0.063, "birefringence_at_589_nm": 0.073, "abbe_number": null, "onset_of_direct_absorption_at_1_per_μm_eV": 2.91, "onset_above_band_gap_eV": 0.9, "onset_of_direct_absorption_at_10_per_μm_eV": 4.24, "direct_absorption_at_589_nm_per_μm": 0, "efficiency_of_an_ideal_solar_cell_0.5_μm_thick_by_direct_absorption_percent": 5.6}, "structure": {"cell": {"a": 4.118, "b": 13.273, "c": 10.702}, "sites": [["Sr", "4c", 0, 0.2624, 0.25], ["Ce", "4a", 0, 0, 0], ["Cu", "4c", 0, 0.5278, 0.25], ["Se", "8f", 0, 0.3534, 0.5749], ["S", "4c", 0, 0.9298, 0.25]], "relaxed_in": "r²SCAN+rVV10", "starting_structure": "a calculated one from the Open Quantum Materials Database"}, "ground_state": {"method": "r²SCAN+rVV10", "program": "dft", "energy_above_hull_meV_per_atom": 3, "magnetic_order": "antiferromagnetic", "kind_of_order_is_decided_in_this_method": false}, "notes_on_the_results": {"notes": ["Every transition is moved up by 1.88 eV, which makes the least direct gap 2.31 eV, as in HSE06. The band gap in HSE06 is 2.01 eV, and without phonons nothing is absorbed between the two.", "The transition across r²SCAN+rVV10's least direct gap is forbidden or nearly so: its Kane energy 2|p|²/m is under 0.01 eV. The first transition at that point whose mean Kane energy is 1 eV or more lies 2.68 eV higher.", "Direct absorption that is under 1 per μm, but can still matter in a thick piece, begins at the least direct gap of 2.31 eV.", "Some polarisation reaches 1 per μm at 2.48 eV, and at 3.58 eV all of them do, a spread of 1.10 eV. By axis, it is first reached at 2.90 eV along a, 3.57 eV along b and 2.48 eV along c. In between, the strongest absorption falls back to 0.56 per μm, at 3.46 eV.", "Up to 9 eV, the mean ε₂, smoothed by 0.1 eV, has peaks of 0.21 at 3.0 eV and 8.5 at 5.9 eV.", "The mean index rises by 0.0837 from 656 to 486 nm, for an Abbe number of 17.6, which doesn't count, since the crystal absorbs at or near those wavelengths.", "Sunlight (AM1.5G) offers 14.3 mA/cm² above the band gap of 2.01 eV, of which a film 500 nm thick on a mirror, with no reflection at its front, absorbs 3.7 by direct transitions. With only the radiative loss of a perfect absorber with that gap, a film's efficiency would be 5.6%. With so indirect a gap a real film also absorbs with a phonon's help, as silicon does, and could be far more efficient. That is as uncertain as the absorption near the edge.", "The shift exceeds the gap that it corrects, so the strength of the absorption near the edge is uncertain. Where that absorption is strong, the index is uncertain too, even at long wavelengths. In a magnet one shift for all transitions is crude, and those within an ion's own shell, which colour many such crystals, are missing. r²SCAN+rVV10 misplaces the f levels of Ce, so the transitions from or to them are unreliable.", "The remaining notes are on the crystal's structure and ground state.", "The magnetic order is undecided, since the lowest states are too close to rank with confidence.", "The gap depends on the order: in r²SCAN+rVV10 and on the same k-points, another state, with a net moment of 1.0 μB per formula unit, has a gap that is 0.09 eV narrower."]}, "run_times": {"this_property": ["HSE06 single point with band energies (24 atoms, 12 k-points, bands at 7 k-points, spin-polarised): 12 min on 32 vCPUs (Intel Xeon).", "r²SCAN+rVV10 single point with independent-particle optics, 2 runs (24 atoms, 72 k-points, spin-polarised): 3.0 min (1 k-point for the optics, 98 empty bands) and 58 min (175 empty bands, k·p interpolation between the k-points) on 16 vCPUs.", "Together these used 23 vCPU-hours."]}}